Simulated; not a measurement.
{"formula": "Cs2MgZn2Se4", "space_group": "C2/m", "property": "relaxed structure and formation energy", "method": {"name": "r²SCAN+rVV10", "program": "dft"}, "notes": ["A learned potential took the relaxation's first steps, and DFT finished it. No distortion of lower symmetry was looked for, except any that an order of spins or orbitals brings, so the crystal may be unstable against one.", "The hull is built from a list of measured and predicted phases of these elements, in the same method. Most of those were relaxed by a learned potential and then loosely by DFT, which in a few left the potential's cell as it was.", "A label such as Se1 counts that element's sites, in the structure's order.", "The formation energy is relative to bcc Cs, hcp Mg, hcp Zn and trigonal Se.", "Our list of phases has no other structure of this formula, so none was compared.", "The gap in r²SCAN+rVV10 is typically 20 to 30% too narrow, by our tests."], "values": {"formation_energy_eV_per_atom": -1.221, "energy_above_hull_meV_per_atom": 29, "cohesive_energy_eV_per_atom": 3.17, "band_gap_eV": 2.77, "gap_is_direct": true, "least_direct_gap_eV": 2.77, "density_g_per_cm3": 4.93, "volume_Å3_per_atom": 27.57, "magnetic_order": "none", "dimensions_of_bonding": 3, "is_polar": false, "nearest_neighbours_Å": {"Zn–Se": 2.4, "Mg–Se": 2.73, "Cs–Se": 3.61}, "neighbours": {"Cs": "7 Se (2 at 3.61, 3 at 3.63 and 2 at 3.64 Å)", "Mg": "6 Se (4 at 2.73 and 2 at 3.08 Å) [MgSe₆ octahedron, uneven bonds, angles 85 to 95°]", "Zn": "4 Se (1 at 2.40, 2 at 2.49 and 1 at 2.56 Å) [ZnSe₄ tetrahedron, angles 103 to 118°]", "Se1": "3 Zn (2 at 2.49 and 1 at 2.56 Å), 1 Mg at 3.08 Å and 3 Cs at 3.63 Å", "Se2": "1 Zn at 2.40 Å, 2 Mg at 2.73 Å and 4 Cs (2 at 3.61 and 2 at 3.64 Å)"}, "shortest_distances_of_other_pairs_Å": {"Zn–Zn": 3.15, "Mg–Zn": 3.41, "Cs–Cs": 3.89, "Cs–Zn": 3.96}, "lowest_mixture_of_other_formulas": [{"formula": "Cs2Zn3Se4", "space_group": "Ibam", "share_of_atoms": 0.667, "formation_energy_eV_per_atom": -1.108, "structure_is_by_analogy": true}, {"formula": "Cs2Mg3Se4", "space_group": "Ibam", "share_of_atoms": 0.333, "formation_energy_eV_per_atom": -1.533, "structure_is_by_analogy": true}], "energy_above_that_mixture_meV_per_atom": 29}, "structure": {"cell": {"a": 15.719, "b": 4.038, "c": 8.178, "beta": 107.08}, "sites": [["Cs", "4i", 0.1283, 0, 0.5425], ["Mg", "2a", 0, 0, 0], ["Zn", "4i", 0.3295, 0, 0.0238], ["Se", "4i", 0.203, 0, 0.1625], ["Se", "4i", 0.4792, 0, 0.2098]], "relaxed_in": "r²SCAN+rVV10", "before_relaxation": {"source": "a calculated one from the Alexandria database", "space_group": "C2/m", "cell": {"a": 16.188, "b": 4.098, "c": 8.28, "beta": 107.13}, "sites": [["Cs", "4i", 0.1272, 0, 0.5423], ["Mg", "2a", 0, 0, 0], ["Zn", "4i", 0.3294, 0, 0.0219], ["Se", "4i", 0.2053, 0, 0.1639], ["Se", "4i", 0.4779, 0, 0.2063]]}}, "notes_on_the_results": {"notes": ["Through its 6 Se, Mg shares edges with 2 Mg and 4 Zn, and corners with 2 Zn. Through its 4 Se, Zn shares edges with 2 Mg and 2 Zn, and corners with 1 Mg and 2 Zn (Zn–Se–Zn 108°). That count leaves out Cs.", "No moments survive from a start with parallel spins.", "The band gap is direct, at Γ."], "on_the_method": {"known_error": "On compounds with a large volume per atom in our tests, it missed measured formation enthalpies by 0.06 eV per atom and volumes by 1.7% on average. Its competing phases and elements may have used any of our builds. Put on one zero, their energies agreed within 0.13 meV per atom in nine of ten, but about one magnetic run in fifty ended in another state."}}, "run_times": {"relaxation_and_ground_state": ["The learned potential PET-MAD, first guess at the structure, which DFT may not use (9 atoms): 8 s on 4 vCPUs (AMD EPYC).", "r²SCAN+rVV10 single point, 2 runs (9 atoms): 18 s (36 k-points, spin-polarised) and 29 s (160 k-points) on 4 vCPUs (Intel Xeon).", "r²SCAN+rVV10 relaxation (9 atoms, 36 k-points, 6 steps): 21 s on 4 vCPUs (Intel Xeon).", "r²SCAN+rVV10 single point with band energies (9 atoms, 36 k-points, bands at 85 k-points): 11 s on 16 vCPUs (Intel Xeon).", "r²SCAN+rVV10 single point with band energies, 2 runs (9 atoms, 36 k-points): 15 s (bands at 15 k-points) and 17 s (bands at 24 k-points) on 4 vCPUs (Intel Xeon).", "Together these used 10 vCPU-minutes."]}}